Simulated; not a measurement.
{"formula": "Ni4GeSi3", "space_group": "P2_1/m", "property": "dilute substitutional solute", "of": {"solute": "Ag"}, "method": {"name": "r²SCAN supercell, relaxed in a fixed cell and corrected for its strain", "program": "dft", "known_error": "In pure non-magnetic metals, plain r²SCAN missed 22 measured heats of solution by 0.13 eV on average and up to 0.5, 32 changes of volume by 0.6 Å³ and up to 3.8, with transition metals' the worst, and 18 bindings with a vacancy by 0.07 eV and up to 0.2, and all three heats at saturation were 0.3 to 0.7 eV too high; no compound was checked."}, "notes": ["One atom of Ag took the place of one of Si or Ge or Ni in a supercell of 96 atoms that repeats every 10.4 Å, and the atoms were relaxed in the fixed cell. Each of eight unlike sites was calculated.", "No site between the atoms was calculated. Each relaxation kept its starting symmetry, so a lower form with less would have been missed. Zero-point motion and the entropy of vibrations are left out.", "An element's sites are numbered in the order in which the structure lists them."], "structure": {"cell": {"a": 5.175, "b": 3.358, "c": 11.275, "beta": 90.07}, "sites": [["Ni", "2e", 0.0057, 0.25, 0.0925], ["Ni", "2e", 0.0125, 0.25, 0.592], ["Ni", "2e", 0.4964, 0.25, 0.6533], ["Ni", "2e", 0.5126, 0.25, 0.1521], ["Ge", "2e", 0.1838, 0.25, 0.2921], ["Si", "2e", 0.183, 0.25, 0.7939], ["Si", "2e", 0.6801, 0.25, 0.9586], ["Si", "2e", 0.6818, 0.25, 0.4604]], "relaxed_in": "r²SCAN", "starting_structure": "an ordered model of a disordered alloy, made by putting other elements into a structure from the Materials Project or the Crystallography Open Database and relaxing it with the learned potential PET-OMat"}, "values": {"replaces": "Si", "site": ["Si", "2e", 0.183, 0.25, 0.7939], "heat_of_solution_from_its_element_eV": 1.26, "chemical_potential_of_the_replaced_atom_for_that_heat_from_its_element_eV": -0.31, "heat_of_solution_at_saturation_eV": 1.26, "change_of_volume_Å3_per_solute_atom": 5.4}, "ground_state": {"method": "r²SCAN", "program": "dft", "energy_above_hull_meV_per_atom": 23, "magnetic_order": "none"}, "notes_on_the_results": {"notes": ["Its heat of solution on Si1 is 1.26 eV, counted from fcc Ag (space group Fm-3m). That is for the growth of the host that favours the solute most, with a chemical potential, counted from the element at 0 K, of −0.31 eV for Si, in equilibrium with elemental Ge and solid Ni₂Si from the Materials Project. It would be 1.30 eV on Ge, 1.41 eV on Si2, 1.58 eV on Si3, 1.72 eV on Ni1, 1.73 eV on Ni2, 1.75 eV on Ni3 and 1.78 eV on Ni4, in the growth that favours each. None of the compounds of Ag that were calculated would form first in that growth, so the heat at saturation is the same. The higher that is, the less dissolves. The host lies 23 meV per atom above its competing phases, which set the chemical potentials. Its own atoms' are on average that much higher, and one element's may be several times that, which would shift the heats.", "Relaxing moves the nearest atoms: 6 Ni by 0.10 to 0.25 Å outwards; 2 Ge by 0.07 Å inwards on average. By the cell's stress and the host's bulk modulus, each atom of Ag would swell the crystal by 5.4 Å³, or 44% of a mean atom's volume. The Ag has next to no moment."]}, "run_times": {"this_property": ["Choice of a supercell: 2 s on 16 vCPUs (Intel Xeon).", "r²SCAN single point, 19 runs: from 26 s (16 atoms, 864 k-points) to 11 min (96 atoms, 144 k-points) on 16 vCPUs (AMD EPYC), summing to 1.7 h.", "r²SCAN relaxation in a fixed cell, 16 runs (96 atoms, 3×3×3 k-mesh): from 2.1 min (4 steps) to 4.3 min (5 steps) on 16 vCPUs (AMD EPYC), summing to 51 min.", "Together these used 41 vCPU-hours.", "Its runs, timed or not, include those on the perfect crystal, but not any shared ones behind its elements' energies and its competing phases."]}}